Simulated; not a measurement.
{"formula": "Y8Sb4AsSe3", "space_group": "R-3m", "property": "orbital make-up of the electronic states", "method": {"name": "r²SCAN+rVV10, with Löwdin's projections of the states", "program": "our DFT code", "known_error": "In our tests on 61 crystals, our DFT code and VASP agreed within 0.05 eV on a centre and 1 point on a share nine times in ten, but another choice of orbitals often changes a share by 10 to 60% of itself, and typically moves a centre by 0.1 eV, or by 0.3 for an early metal's d and 0.7 for a metal's p."}, "notes": ["Our DFT code projects the states on free atoms' orbitals, made orthogonal by Löwdin's method, and our own script averages over energy, so counts and shares are approximate.", "A shell's centre is the mean energy of the middle 80% of its filled states, over all its element's atoms, and its marks are the means around their 10% and 90% points. Its count includes its share of the bonds, so a formally empty shell has one too.", "Energies are from the Fermi level, and states are counted down to −17 eV. A shell may have gaps between its marks, so its centre is a mean and needn't be a level. Weight in a distant band can pull a mark far out, and the centre too.", "Densities of states are of both spins, and are converged to about 5%, except beside narrow peaks and in dips. Those at the Fermi level are averaged over about 0.1 eV, so beside a steep edge they take in its tail.", "The rest of the states lies in shells that aren't named, such as most elements' outer s, or in no orbital, as between the atoms. Most metals' empty p shells aren't projected on, so their neighbours' counts and shares take in part of that weight.", "The d shell of Y is wide enough to take in part of the neighbours' states, so its weight in the filled states and at the Fermi level can be too high.", "These states are calculated without spin–orbit coupling, which would split Sb 5p and Se 4p."], "values": {"filled_shells": {"Y 4d": {"electrons_per_atom": 2.1, "centre_eV": null, "lower_mark_eV": null, "upper_mark_eV": -0.7}, "Sb 5s": {"electrons_per_atom": 1.5, "centre_eV": -9.83, "lower_mark_eV": -10.3, "upper_mark_eV": -9.0}, "Sb 5p": {"electrons_per_atom": 3.9, "centre_eV": -2.89, "lower_mark_eV": -4.4, "upper_mark_eV": -1.8}, "As 4s": {"electrons_per_atom": 1.5, "centre_eV": -11.43, "lower_mark_eV": -11.5, "upper_mark_eV": -10.7}, "As 4p": {"electrons_per_atom": 4.0, "centre_eV": -3.3, "lower_mark_eV": -4.5, "upper_mark_eV": -2.1}, "Se 4p": {"electrons_per_atom": 4.7, "centre_eV": -4.97, "lower_mark_eV": -5.7, "upper_mark_eV": -3.6}}, "states_at_the_fermi_level_per_eV_per_atom": 0.33, "mean_states_per_eV_per_atom_in_ranges_from_the_fermi_level": {"−1.5 to 0 eV": 0.15, "−0.3 to 0 eV": 0.27, "0 to 0.3 eV": 0.38, "0 to 1.5 eV": 0.55}, "shares_at_the_fermi_level_percent": {"Y 4d": 81, "Sb 5p": 8, "Se 4p": 4, "As 4p": 1, "the rest": 6}, "states_at_the_fermi_level_per_eV_per_atom_of_its_element": {"Y 4d": 0.53, "Sb 5s": 0.004, "Sb 5p": 0.11, "As 4s": 0.004, "As 4p": 0.073, "Se 4p": 0.063}}, "structure": {"cell": {"a": 8.441, "c": 20.718}, "sites": [["Y", "6c", 0, 0, 0.2473], ["Y", "18h", 0.1642, 0.8358, 0.5793], ["Sb", "3a", 0, 0, 0], ["Sb", "9e", 0.5, 0, 0], ["As", "3b", 0, 0, 0.5], ["Se", "9d", 0.5, 0, 0.5]], "relaxed_in": "r²SCAN+rVV10", "starting_structure": "a calculated one from the Alexandria database"}, "ground_state": {"method": "r²SCAN+rVV10", "program": "our DFT code", "energy_above_hull_meV_per_atom": 16, "magnetic_order": "none"}, "notes_on_the_results": {"notes": ["Part of Y 4d lies far down, among the s bands, which pull its lower mark down to −8.9 eV, and can pull its centre too, which comes out at −3.44 eV, so neither is given as a value.", "Within 1.5 eV of the Fermi level the density of states, per eV and atom and averaged over about 0.1 eV, is highest (0.84) at +1.45 eV. Within 1.5 eV of the Fermi level it is lowest (0.071) at −1.00 eV."]}, "run_times": {"this_property": ["Our DFT code, r²SCAN+rVV10 single point with density of states (16 atoms, 5×5×5 k-mesh, 10×10×10 k-mesh for the density of states): 42 s on 16 vCPUs (AMD EPYC)."]}}